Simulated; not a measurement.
{"formula": "MgNi6Ga5", "space_group": "Cmmm", "property": "Bader charges", "method": {"name": "r²SCAN, with Bader's analysis of the density", "program": "our DFT code", "known_error": "In our tests on over 100 crystals, our DFT code's and VASP's mean charges of an element differed by 0.01 e in the median, and by about 0.3 e at most, in perchlorates, where our DFT code's match a calculation with all the electrons."}, "notes": ["Sites are numbered by element in the order of the structure's list, and are given only where an element's atoms differ by 0.05 e or more.", "A Bader charge is not an oxidation state: in a salt it's usually smaller, and in an alloy it also counts how the atoms share the space.", "Our own script averages the atoms' charges, and gives any maximum of the density on a bond between two like atoms of a non-metal or metalloid to those atoms.", "Electrons between the atoms, as in an electride, count as an atom's unless the density has a maximum there."], "values": {"mean_charges_e": {"Mg": 1.6, "Ni": -0.47, "Ga": 0.24}, "charges_of_unlike_sites_e": {"Ni1": -0.57, "Ni2": -0.42, "Ga1": 0.18, "Ga2": 0.15, "Ga3": 0.36}, "mean_basin_volumes_Å3": {"Mg": 4.9, "Ni": 13.1, "Ga": 12.5}}, "structure": {"cell": {"a": 4.099, "b": 12.348, "c": 5.761}, "sites": [["Mg", "2a", 0, 0, 0], ["Ni", "4l", 0, 0.5, 0.2659], ["Ni", "8n", 0, 0.1748, 0.253], ["Ga", "2d", 0, 0, 0.5], ["Ga", "4i", 0, 0.3393, 0], ["Ga", "4j", 0, 0.3356, 0.5]], "relaxed_in": "r²SCAN", "starting_structure": "a calculated one from the Alexandria database"}, "ground_state": {"method": "r²SCAN", "program": "our DFT code", "energy_above_hull_meV_per_atom": 26, "magnetic_order": "none"}, "run_times": {"this_property": ["Our DFT code, r²SCAN single point with Bader charges (12 atoms, 576 k-points): 67 s on 4 vCPUs (AMD EPYC)."]}}